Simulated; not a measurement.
{"material": "amorphous Dy₀.₈Zr₀.₂O₁.₆ on GaN", "family": "amorphous insulators on GaN and silicon carbide", "design": {"channel": "GaN", "host": "Dy", "guest": "Zr", "share": 0.2, "nitrogen": 0}, "what": "one cell of amorphous Dy₀.₈Zr₀.₂O₁.₆", "formula": "Dy32Zr8O64", "method": "Quenched from the melt with the learned potential PET-MAD, which also gave the vibrations, and relaxed with its cell in r²SCAN (our DFT code). The gap with vibrations is from one snapshot, so its difference from the gap at rest is noisy. A gap is at Γ. It passes over one filled level for every 20 anions, and up to as many empty ones that are spread over fewer than ten atoms. The optical permittivity is from r²SCAN in VASP.", "check_against_measurements": {"summary": "Barriers for holes were compared with 18 photoemission values from three groups, mostly of simple oxides on GaN. A change of insulator within one group's values was 0.63 eV off, against 1.03 eV for predicting no change, but among the metal oxides alone it was hardly better than predicting no change. Barriers for electrons failed the same check (1.6 eV off, no better than no change), and oxynitrides, the interface's own dipole and the other properties are unchecked.", "properties": {"barrier for holes": {"bar": "missed, with an error in a change of 0.63 eV, where 0.5 was allowed and predicting no change gives 1.03", "least_change_taken_as_resolved": "0.65 eV"}}, "failed": {"barrier for electrons": "an error in a change of 1.63 eV, against a bar of 0.50 and 1.60 for predicting no change"}}, "known_limit": "Against 12 measured cases on GaN and SiC, ten of this method's conduction edges were within about 0.8 eV, as often high as low. MgO's was about 3 eV too low, and that of an oxide of Al and Ti 1.5 eV too high. So a change in the barrier for electrons between insulators was no better than predicting none. Where our DFT code holds a lanthanide's 4f shell in the core, it uses pslibrary's PAW files with an added f projector. That projector was set by agreement with VASP, so a repeat in VASP isn't wholly independent.", "caveats": ["The learned potential treated Dy as Y. DFT has Dy with its 4f shell in the core, so the edges leave out any 4f levels.", "By our own rule, a cell is partly crystallised if its cations' strongest Bragg peak is over half a perfect crystal's. Glassy ones have 0.15 to 0.4 of it, and some lie between.", "The hybrid's gaps of these glasses can miss those of real films by about 2 eV either way. Silica's is 9.9 eV against a measured 8.9 (Afanas'ev and Stesmans, 2000), and MgO's barriers on GaN are 2.3 eV for holes and 0.1 for electrons, against a measured 1.2 and 2.8 (Supardan and colleagues, 2019)."], "quench_ps": 13.8, "partly_crystallised": false, "density_g_cm3": 7.851, "optical_permittivity_zz": 4.046, "gap_ev": {"r2scan": 4.285, "hse06": 5.287, "dielectric_dependent_pbe0": 6.0, "dielectric_dependent_pbe0_with_vibrations": 5.833}, "cations": {"Dy": {"anions_around": 6.656, "median_bond_angstrom": 2.305}, "Zr": {"anions_around": 5.875, "median_bond_angstrom": 2.102}}, "largest_force_left_ev_angstrom": 0.06, "structure_from_learned_potential": {"lattice_angstrom": [[11.409, 0.0, 0.0], [0.0, 11.409, 0.0], [0.0, 0.0, 11.409]], "sites_fractional": [["Dy", 0.9224, 0.1987, 0.077], ["O", 0.766, 0.8078, 0.4523], ["O", 0.4286, 0.153, 0.7127], ["Dy", 0.4071, 0.0309, 0.863], ["Zr", 0.2213, 0.4293, 0.2083], ["O", 0.8342, 0.0877, 0.917], ["O", 0.1133, 0.7427, 0.6005], ["Zr", 0.4617, 0.7962, 0.738], ["O", 0.2533, 0.1523, 0.4537], ["O", 0.3743, 0.0103, 0.0496], ["O", 0.7491, 0.2906, 0.0652], ["Zr", 0.4519, 0.5933, 0.5323], ["O", 0.6164, 0.6175, 0.4363], ["O", 0.9348, 0.222, 0.7022], ["Dy", 0.8633, 0.9268, 0.0412], ["Dy", 0.3892, 0.3356, 0.7845], ["Zr", 0.064, 0.6433, 0.1163], ["O", 0.5039, 0.6608, 0.8666], ["Dy", 0.1044, 0.1909, 0.3281], ["Dy", 0.3154, 0.3437, 0.4899], ["O", 0.9142, 0.2642, 0.2704], ["Dy", 0.8657, 0.1413, 0.5341], ["Dy", 0.945, 0.6677, 0.8351], ["O", 0.2363, 0.8563, 0.3157], ["O", 0.5551, 0.139, 0.9502], ["O", 0.6144, 0.5098, 0.0957], ["O", 0.4922, 0.4508, 0.6507], ["Dy", 0.3138, 0.6469, 0.9493], ["O", 0.1701, 0.3635, 0.365], ["O", 0.8385, 0.9935, 0.6509], ["O", 0.9923, 0.0434, 0.4104], ["O", 0.9808, 0.5439, 0.985], ["Dy", 0.9656, 0.8665, 0.5491], ["Dy", 0.6089, 0.7045, 0.0309], ["O", 0.1403, 0.5854, 0.2667], ["Zr", 0.8776, 0.4264, 0.3496], ["O", 0.3409, 0.932, 0.6804], ["O", 0.8942, 0.5393, 0.2049], ["Dy", 0.0708, 0.9268, 0.2609], ["Dy", 0.6216, 0.3559, 0.5133], ["O", 0.8872, 0.34, 0.5091], ["Dy", 0.8444, 0.7128, 0.2968], ["Dy", 0.7942, 0.4774, 0.0358], ["Dy", 0.1844, 0.8564, 0.7634], ["Zr", 0.7482, 0.6554, 0.5515], ["O", 0.6632, 0.7299, 0.2225], ["Dy", 0.1201, 0.4082, 0.9201], ["O", 0.181, 0.7636, 0.0753], ["O", 0.0169, 0.491, 0.7409], ["Dy", 0.1872, 0.5719, 0.6798], ["Dy", 0.3369, 0.8506, 0.1555], ["Dy", 0.6256, 0.5253, 0.7908], ["Dy", 0.2075, 0.1316, 0.0398], ["O", 0.0121, 0.7884, 0.379], ["O", 0.5723, 0.9502, 0.7388], ["O", 0.2752, 0.4873, 0.8314], ["O", 0.3557, 0.8309, 0.881], ["O", 0.9385, 0.8666, 0.8676], ["O", 0.4705, 0.4489, 0.4203], ["O", 0.6973, 0.1535, 0.4488], ["O", 0.7397, 0.4881, 0.6313], ["O", 0.3281, 0.2696, 0.9639], ["O", 0.5895, 0.6959, 0.6472], ["O", 0.679, 0.8809, 0.9792], ["O", 0.4777, 0.2178, 0.4901], ["O", 0.0214, 0.0363, 0.0983], ["O", 0.4299, 0.6869, 0.1112], ["Dy", 0.4994, 0.3147, 0.06], ["O", 0.7096, 0.3936, 0.3358], ["O", 0.1279, 0.2945, 0.1402], ["Zr", 0.8864, 0.3875, 0.6874], ["Zr", 0.5588, 0.0959, 0.5975], ["O", 0.4128, 0.6992, 0.3892], ["O", 0.5311, 0.1792, 0.2087], ["O", 0.8458, 0.7408, 0.6788], ["O", 0.0838, 0.9895, 0.6545], ["O", 0.0457, 0.2317, 0.9314], ["O", 0.7675, 0.0523, 0.1606], ["O", 0.871, 0.5818, 0.4426], ["O", 0.9472, 0.786, 0.1473], ["O", 0.4933, 0.9299, 0.2436], ["O", 0.1409, 0.6852, 0.8395], ["Dy", 0.4058, 0.0834, 0.3413], ["Dy", 0.7142, 0.2042, 0.2665], ["O", 0.2231, 0.077, 0.2302], ["O", 0.2011, 0.0475, 0.8521], ["O", 0.7556, 0.6326, 0.9124], ["O", 0.272, 0.5381, 0.5114], ["Dy", 0.5744, 0.8219, 0.379], ["O", 0.3925, 0.4176, 0.1921], ["Dy", 0.7018, 0.2254, 0.8641], ["Dy", 0.1958, 0.7038, 0.4172], ["Dy", 0.7554, 0.8895, 0.7798], ["Dy", 0.5225, 0.5578, 0.2598], ["O", 0.1961, 0.5224, 0.0551], ["O", 0.3506, 0.6885, 0.6597], ["O", 0.5562, 0.3729, 0.883], ["O", 0.6747, 0.223, 0.6674], ["Dy", 0.997, 0.0784, 0.8112], ["O", 0.798, 0.3981, 0.8426], ["O", 0.5074, 0.9773, 0.4777], ["Dy", 0.5826, 0.019, 0.0947], ["Dy", 0.2442, 0.1029, 0.6362], ["O", 0.2415, 0.3009, 0.6607]]}, "structure_after_r2scan": {"lattice_angstrom": [[11.102, -0.03, 0.018], [-0.03, 11.426, -0.002], [0.018, -0.002, 11.595]], "sites_fractional": [["Dy", 0.9189, 0.1971, 0.0805], ["O", 0.7675, 0.8061, 0.4533], ["O", 0.4312, 0.1511, 0.7118], ["Dy", 0.407, 0.0272, 0.8583], ["Zr", 0.2204, 0.4312, 0.2108], ["O", 0.8287, 0.0785, 0.9089], ["O", 0.1091, 0.7447, 0.6023], ["Zr", 0.4609, 0.7959, 0.7347], ["O", 0.2504, 0.154, 0.4493], ["O", 0.3747, 0.0061, 0.0446], ["O", 0.7428, 0.2887, 0.0593], ["Zr", 0.4527, 0.591, 0.5335], ["O", 0.6203, 0.6149, 0.4391], ["O", 0.945, 0.2232, 0.6972], ["Dy", 0.869, 0.9243, 0.0412], ["Dy", 0.3889, 0.3329, 0.7828], ["Zr", 0.0641, 0.6423, 0.1173], ["O", 0.5049, 0.6655, 0.866], ["Dy", 0.1053, 0.1889, 0.3207], ["Dy", 0.3117, 0.3437, 0.489], ["O", 0.9125, 0.2631, 0.269], ["Dy", 0.873, 0.1419, 0.5342], ["Dy", 0.9439, 0.6649, 0.8349], ["O", 0.2382, 0.8571, 0.3168], ["O", 0.5492, 0.1437, 0.9494], ["O", 0.6119, 0.5064, 0.0952], ["O", 0.4905, 0.4496, 0.6509], ["Dy", 0.3126, 0.6511, 0.9469], ["O", 0.161, 0.3643, 0.3637], ["O", 0.8268, 0.9969, 0.6463], ["O", 0.9926, 0.0439, 0.4078], ["O", 0.9838, 0.5437, 0.9858], ["Dy", 0.9612, 0.8672, 0.5495], ["Dy", 0.6089, 0.7024, 0.0343], ["O", 0.1424, 0.5895, 0.2676], ["Zr", 0.8811, 0.4252, 0.3498], ["O", 0.3387, 0.9308, 0.677], ["O", 0.8939, 0.5373, 0.2049], ["Dy", 0.0688, 0.9262, 0.2651], ["Dy", 0.6272, 0.3557, 0.5154], ["O", 0.8743, 0.3406, 0.5084], ["Dy", 0.8447, 0.7079, 0.3003], ["Dy", 0.7953, 0.4746, 0.034], ["Dy", 0.1773, 0.8583, 0.7631], ["Zr", 0.7512, 0.656, 0.5544], ["O", 0.6598, 0.7217, 0.2268], ["Dy", 0.1297, 0.403, 0.9285], ["O", 0.1794, 0.7643, 0.0714], ["O", 0.0124, 0.4955, 0.7401], ["Dy", 0.1865, 0.5715, 0.6809], ["Dy", 0.3365, 0.8522, 0.1557], ["Dy", 0.6243, 0.5277, 0.7911], ["Dy", 0.2098, 0.1305, 0.0401], ["O", 0.0117, 0.7896, 0.3826], ["O", 0.5722, 0.9505, 0.7407], ["O", 0.2771, 0.4879, 0.8302], ["O", 0.3506, 0.832, 0.8739], ["O", 0.9471, 0.8662, 0.8691], ["O", 0.4719, 0.4465, 0.4239], ["O", 0.6987, 0.1519, 0.4507], ["O", 0.7405, 0.4914, 0.6343], ["O", 0.3191, 0.2802, 0.9636], ["O", 0.5883, 0.6922, 0.6457], ["O", 0.6791, 0.8803, 0.9858], ["O", 0.478, 0.217, 0.4938], ["O", 0.0246, 0.0372, 0.1017], ["O", 0.4272, 0.6901, 0.1077], ["Dy", 0.5034, 0.3201, 0.0597], ["O", 0.707, 0.394, 0.3318], ["O", 0.1275, 0.2946, 0.1394], ["Zr", 0.8852, 0.3859, 0.688], ["Zr", 0.565, 0.0949, 0.596], ["O", 0.4129, 0.6965, 0.3902], ["O", 0.5292, 0.1798, 0.207], ["O", 0.8437, 0.7463, 0.6825], ["O", 0.079, 0.9942, 0.6523], ["O", 0.0427, 0.2296, 0.9349], ["O", 0.7725, 0.0575, 0.1564], ["O", 0.8748, 0.5787, 0.4432], ["O", 0.9463, 0.7865, 0.1534], ["O", 0.4977, 0.9324, 0.2432], ["O", 0.1426, 0.6849, 0.8373], ["Dy", 0.4084, 0.084, 0.3421], ["Dy", 0.7128, 0.2018, 0.2717], ["O", 0.2312, 0.0767, 0.2284], ["O", 0.2018, 0.0503, 0.8508], ["O", 0.7556, 0.6287, 0.9157], ["O", 0.2674, 0.5365, 0.5115], ["Dy", 0.572, 0.8205, 0.3792], ["O", 0.3946, 0.4145, 0.1986], ["Dy", 0.7001, 0.2253, 0.8619], ["Dy", 0.1959, 0.7043, 0.42], ["Dy", 0.7595, 0.8979, 0.7859], ["Dy", 0.531, 0.5518, 0.2664], ["O", 0.2012, 0.5231, 0.059], ["O", 0.3487, 0.6889, 0.6548], ["O", 0.5557, 0.3755, 0.8823], ["O", 0.6797, 0.2276, 0.6666], ["Dy", 0.0006, 0.0849, 0.8111], ["O", 0.7989, 0.3971, 0.8422], ["O", 0.5085, 0.9771, 0.4778], ["Dy", 0.5812, 0.023, 0.0914], ["Dy", 0.2464, 0.1014, 0.6293], ["O", 0.2402, 0.298, 0.6575]]}, "run_times": ["r²SCAN and HSE06 on the channel's crystal in our DFT code (4 atoms): 11 s on 16 vCPUs (Intel Xeon).", "melt, quench and vibrations of the glass with PET-MAD, 6 runs (104 atoms): 1,072 to 2,290 s each on 4 vCPUs (AMD EPYC, Intel Xeon).", "r²SCAN relaxation of the glass in our DFT code, 6 runs (104 atoms): 164 to 837 s each on 16 vCPUs (Intel Xeon).", "levels of the glass in our DFT code, once with HSE06 and twice with dielectric-dependent PBE0, 6 runs (104 atoms): 377 to 529 s each on 16 vCPUs (Intel Xeon).", "melt and quench of the insulator on the channel with PET-MAD, 10 runs (281 atoms): 565 to 1,528 s each on 16 vCPUs (AMD EPYC, Intel Xeon).", "r²SCAN relaxation of the stack in our DFT code, 10 runs (371 atoms): 270 to 709 s each on 16 vCPUs (AMD EPYC, Intel Xeon)."]}